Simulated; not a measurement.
{"formula": "TlCaInCl6", "space_group": "P-31c", "property": "orbital make-up of the electronic states", "method": {"name": "r²SCAN+rVV10, with Löwdin's projections of the states", "program": "our DFT code", "known_error": "In our tests on 61 crystals, our DFT code and VASP agreed within 0.05 eV on a centre and 1 point on a share nine times in ten, but another choice of orbitals often changes a share by 10 to 60% of itself, and typically moves a centre by 0.1 eV, or by 0.3 for an early metal's d and 0.7 for a metal's p."}, "notes": ["Our DFT code projects the states on free atoms' orbitals, made orthogonal by Löwdin's method, and our own script averages over energy, so counts and shares are approximate.", "A shell's centre is the mean energy of the middle 80% of its filled states, over all its element's atoms, and its marks are the means around their 10% and 90% points. Its count includes its share of the bonds, so a formally empty shell has one too.", "Energies are from the valence-band top, and states are counted down to −17 eV. A shell may have gaps between its marks, so its centre is a mean and needn't be a level. Weight in a distant band can pull a mark far out, and the centre too.", "The shares of the highest filled and the lowest empty state are means over any states that are degenerate with them. Those within 0.3 eV can differ, since a flatter band nearby can outweigh that state.", "The rest of the states lies in shells that aren't named, such as most elements' outer s, or in no orbital, as between the atoms. Most metals' empty p shells aren't projected on, so their neighbours' counts and shares take in part of that weight.", "The empty d shell of Ca is projected on for the shares, and not for the counts.", "The d shell of Ca is wide enough to take in part of the neighbours' states, so its weight in the filled states can be too high.", "These states are calculated without spin–orbit coupling, which would split In 5p and Tl 6p.", "The remaining notes are on the crystal's structure and ground state.", "Without spin–orbit coupling, the gap in r²SCAN+rVV10 of a halide of Tl or Pb is typically about 10% too narrow."], "structure": {"cell": {"a": 6.892, "c": 13.207}, "sites": [["Tl", "2b", 0, 0, 0], ["Ca", "2c", "1/3", "2/3", 0.25], ["In", "2d", "2/3", "1/3", 0.25], ["Cl", "12i", 0.0218, 0.3835, 0.638]], "relaxed_in": "r²SCAN+rVV10", "starting_structure": "a calculated one from the Alexandria database"}, "values": {"filled_shells": {"Tl 6s": {"electrons_per_atom": 2.0, "centre_eV": -2.59, "lower_mark_eV": -4.3, "upper_mark_eV": -0.2}, "Tl 6p": {"electrons_per_atom": 0.7, "centre_eV": null, "lower_mark_eV": null, "upper_mark_eV": -1.5}, "In 5s": {"electrons_per_atom": 0.8, "centre_eV": -6.48, "lower_mark_eV": -14.6, "upper_mark_eV": -4.7}, "In 5p": {"electrons_per_atom": 1.4, "centre_eV": null, "lower_mark_eV": null, "upper_mark_eV": -2.7}, "Cl 3p": {"electrons_per_atom": 5.5, "centre_eV": -1.84, "lower_mark_eV": -3.5, "upper_mark_eV": -1.0}}, "shares_within_0.3_eV_of_the_valence_band_top_percent": {"Cl 3p": 62, "Tl 6s": 33, "Ca 3d": 1, "In 5p": 1, "the rest": 2}, "shares_within_0.3_eV_of_the_conduction_band_bottom_percent": {"In 5s": 47, "Cl 3p": 29, "Tl 6p": 8, "Ca 3d": 5, "the rest": 10}, "shares_of_the_highest_filled_state_percent": {"Cl 3p": 62, "Tl 6s": 35, "Ca 3d": 1, "the rest": 1}, "shares_of_the_lowest_empty_state_percent": {"In 5s": 45, "Cl 3p": 24, "Tl 6p": 10, "Ca 3d": 7, "the rest": 13}}, "ground_state": {"method": "r²SCAN+rVV10", "program": "our DFT code", "energy_above_hull_meV_per_atom": 26, "magnetic_order": "none"}, "notes_on_the_results": {"notes": ["Part of Tl 6p lies far down, among the s bands, which pull its lower mark down to −14.4 eV, and can pull its centre too, which comes out at −4.60 eV, so neither is given as a value.", "Part of In 5p lies far down, among the s bands, which pull its lower mark down to −14.2 eV, and can pull its centre too, which comes out at −7.38 eV, so neither is given as a value."]}, "run_times": {"this_property": ["Our DFT code, r²SCAN+rVV10 single point with density of states, 2 runs (18 atoms, 75 k-points, 500-point k-mesh for the density of states): 18 to 21 s each on 16 vCPUs (AMD EPYC).", "Of these, the runs added for the analysis of the shells (methods run: r²SCAN+rVV10) used 4.8 vCPU-minutes.", "Of these, the runs added for the analysis of the band edges (methods run: r²SCAN+rVV10) used 5.6 vCPU-minutes.", "A calculation may also rest on runs that weren't added for it."]}}